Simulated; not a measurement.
{"formula": "Ge3Si13", "space_group": "P1", "property": "point defect", "of": {"defect": "As on Ge's site", "site": ["Ge", "1a", 0.8739, 0.5506, 0.7305]}, "method": {"name": "r²SCAN supercell at one k-point, searched from several starting structures in PBEsol, corrected for its size, and set against HSE06's band edges", "program": "VASP 6.6.1, with our DFT code for the band edges and the permittivity, and pydefect 0.10.1 for the correction"}, "notes": ["Only the nearest neighbours are listed, so longer bonds may be left out."], "caution": "Some of these results are doubtful; see the notes after them.", "structure": {"cell": {"a": 6.714, "b": 10.254, "c": 10.255, "alpha": 81.78, "beta": 70.9, "gamma": 83.74}, "sites": [["Ge", "1a", 0, 0, 0], ["Ge", "1a", 0.0008, 0.3736, 0.8759], ["Ge", "1a", 0.3724, 0.6059, 0.046], ["Ge", "1a", 0.5001, 0.8155, 0.062], ["Ge", "1a", 0.8728, 0.6735, 0.3581], ["Ge", "1a", 0.8739, 0.5506, 0.7305], ["Si", "1a", 0.0004, 0.2499, 0.2506], ["Si", "1a", -0.0003, 0.8787, 0.3754], ["Si", "1a", 0.0002, 0.755, 0.7478], ["Si", "1a", 0.0025, 0.498, 0.4966], ["Si", "1a", 0.3723, 0.8614, 0.2995], ["Si", "1a", 0.3725, 0.7369, 0.6708], ["Si", "1a", 0.3736, 0.1109, 0.5464], ["Si", "1a", 0.3746, 0.2329, 0.1717], ["Si", "1a", 0.3747, 0.4839, 0.4215], ["Si", "1a", 0.378, 0.9884, 0.9176], ["Si", "1a", 0.3794, 0.3597, 0.7941], ["Si", "1a", 0.4931, 0.6882, 0.4384], ["Si", "1a", 0.4962, 0.5636, 0.8082], ["Si", "1a", 0.499, 0.0631, 0.3134], ["Si", "1a", 0.5004, 0.1896, 0.9363], ["Si", "1a", 0.5008, 0.3127, 0.5613], ["Si", "1a", 0.5001, 0.4338, 0.1894], ["Si", "1a", 0.5002, 0.9393, 0.6854], ["Si", "1a", 0.8718, 0.1713, 0.857], ["Si", "1a", 0.8725, 0.0487, 0.2369], ["Si", "1a", 0.8722, 0.4203, 0.1126], ["Si", "1a", 0.8748, 0.2968, 0.4835], ["Si", "1a", 0.8739, 0.9249, 0.6084], ["Si", "1a", 0.8776, 0.7947, 0.982], ["Si", "1a", 0.9948, 0.6234, 0.1228], ["Si", "1a", 0.9994, 0.1264, 0.6239]], "relaxed_in": "r²SCAN", "starting_structure": "a calculated one from the Open Quantum Materials Database"}, "values": {"host_band_gap_eV": 1.1, "stable_charges": [1, 0], "further_charges_may_be_stable": true, "transition_levels": [{"charges": "+1/0", "above_valence_band_eV": 1.08, "below_conduction_band_eV": 0.03, "kind": "shallow donor"}], "formation_energy_with_fermi_level_at_valence_band_top_eV": {"+1": -0.18, "0": 0.9}, "formation_energy_with_fermi_level_in_mid_gap_eV": 0.38, "growth_for_these_energies": {"favours_the_defect": "most", "chemical_potentials_from_elements_at_0_K_eV": {"As": -0.25, "Ge": 0.0}, "in_equilibrium_with": ["elemental Ge", "elemental Si", "solid SiAs (structure by analogy)"]}}, "ground_state": {"method": "r²SCAN", "program": "our DFT code", "energy_above_hull_meV_per_atom": 5, "magnetic_order": "none"}, "notes_on_the_results": {"notes": ["Charges from +1 to −1 were calculated, in a supercell of 64 atoms whose images lie 10.3 Å apart. There, at one mean-value k-point, away from Γ, VASP relaxed ten defect structures with PBEsol, and then, with r²SCAN, the best at each charge that the defect held. A relaxation stops, often at its first step in the second functional, once it is predicted to gain under 4 meV more in the first or 8 meV in the second, and that gain is counted. One that runs out of steps may have up to 50 meV left. The size correction (after Kumagai and Oba) uses a static permittivity of 12.2. Of three sites it is on the one that is lowest at a charge of +1, by 0.00 and 0.02 eV in PBEsol. Its other charges were started only there, and on another site its levels may differ. Of the six sites that Ge has, only three were calculated.", "Aligned by the mean electrostatic potential, HSE06's valence-band top lies 0.24 eV below r²SCAN's, and its conduction-band bottom 0.10 eV above r²SCAN's, whose gap is 0.76 eV with the supercell's settings. Unless it is said below, a deep level stays put while those edges move, so its depth changes by that edge's shift.", "The level (+1/0) is shallow: no deeper state of its electron was found by a search that began in PBEsol, and a hydrogen-like model with a calculated band mass of 0.28 free-electron masses binds it by roughly 0.026 eV.", "At a charge of +1, it has 3 Si at 2.42 Å and 1 Ge at 2.49 Å, where Ge had 3 Si at 2.39 Å and 1 Ge at 2.44 Å.", "These energies put the crystal 5 meV per atom above its competing phases of other formulas, which is within the functional's error, so it is taken as level with them, which narrows the chemical potentials' range or fixes them.", "At a charge of −1 the extra electrons spread widely from each of the search's usual starting structures that settled in PBEsol, whose conduction band lies too low. So three distorted starting structures were relaxed again at a k-point where that band lies 0.25 eV higher. None gave a settled structure with those electrons localised in the gap. A DX centre isn't ruled out.", "With the Fermi level less than 0.18 eV above the valence-band top its energy is below zero, so it would form until it had pushed the Fermi level back.", "The remaining notes are on the crystal's structure and ground state.", "At its size, the gap in r²SCAN is typically 20 to 40% too narrow, by our tests, and can be under half the real one."], "on_the_method": {"known_error": "Twenty donors' levels were 0.15 eV from measured ones on average, but the seven deeper than 0.1 eV were 0.4 off and the worst 1.4; formation energies were 0.5 eV off for Schottky and Frenkel pairs, nearly all in halides, and a like calculation of neutral oxygen vacancies was 0.8 eV off."}}, "run_times": {"this_property": ["Our DFT code, r²SCAN single point (32 atoms, 18 k-points): 2.0 min on 4 vCPUs (AMD EPYC 7R43).", "Our DFT code, HSE06 single point with band energies (32 atoms, 18 k-points, bands at 7 k-points): 9.7 min on 32 vCPUs (AMD EPYC).", "Our DFT code, r²SCAN single point with band energies (32 atoms, 40 k-points, bands at 4 k-points): 44 s on 4 vCPUs (AMD EPYC 9R45).", "Our DFT code, r²SCAN DFPT Γ-point phonons, permittivity and Born charges with their ground state (32 atoms, 40 k-points, 105-point k-mesh for the density and further k-points of its own for the field's response): 8.2 min on 16 vCPUs (AMD EPYC).", "pydefect, finite-size charge corrections, 9 runs: 2 to 4 s each on 4 vCPUs, summing to 21 s.", "Its runs, timed or not, include those on the perfect crystal, and any on an element, but not those behind its hull of competing phases."]}}